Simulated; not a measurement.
{"material": "amorphous Ti₀.₇Mg₀.₃O₁.₀₃N₀.₄₄ on GaN", "family": "amorphous insulators on GaN and silicon carbide", "design": {"channel": "GaN", "host": "Ti", "guest": "Mg", "share": 0.3, "nitrogen": 0.3}, "what": "one cell of amorphous Ti₀.₇Mg₀.₃O₁.₀₃N₀.₄₄", "formula": "Mg14Ti32N20O48", "method": "Quenched from the melt with the learned potential PET-MAD, which also gave the vibrations, and relaxed with its cell in r²SCAN (our DFT code). The gap with vibrations is from one snapshot, so its difference from the gap at rest is noisy. A gap is at Γ. It passes over one filled level for every 20 anions, and up to as many empty ones that are spread over fewer than ten atoms. The optical permittivity is from r²SCAN in VASP.", "check_against_measurements": {"summary": "Barriers for holes were compared with 18 photoemission values from three groups, mostly of simple oxides on GaN. A change of insulator within one group's values was 0.63 eV off, against 1.03 eV for predicting no change, but among the metal oxides alone it was hardly better than predicting no change. Barriers for electrons failed the same check (1.6 eV off, no better than no change), and oxynitrides, the interface's own dipole and the other properties are unchecked.", "properties": {"barrier for holes": {"bar": "missed, with an error in a change of 0.63 eV, where 0.5 was allowed and predicting no change gives 1.03", "least_change_taken_as_resolved": "0.65 eV"}}, "failed": {"barrier for electrons": "an error in a change of 1.63 eV, against a bar of 0.50 and 1.60 for predicting no change"}}, "known_limit": "Against 12 measured cases on GaN and SiC, ten of this method's conduction edges were within about 0.8 eV, as often high as low. MgO's was about 3 eV too low, and that of an oxide of Al and Ti 1.5 eV too high. So a change in the barrier for electrons between insulators was no better than predicting none.", "caveats": ["By our own rule, a cell is partly crystallised if its cations' strongest Bragg peak is over half a perfect crystal's. Glassy ones have 0.15 to 0.4 of it, and some lie between.", "The hybrid's gaps of these glasses can miss those of real films by about 2 eV either way. Silica's is 9.9 eV against a measured 8.9 (Afanas'ev and Stesmans, 2000), and MgO's barriers on GaN are 2.3 eV for holes and 0.1 for electrons, against a measured 1.2 and 2.8 (Supardan and colleagues, 2019)."], "quench_ps": 14.7, "partly_crystallised": false, "gap_ev": {"r2scan": 2.442, "hse06": 3.39, "dielectric_dependent_pbe0": 3.507, "dielectric_dependent_pbe0_with_vibrations": 3.259}, "cations": {"Mg": {"anions_around": 5.071, "median_bond_angstrom": 2.064}, "Ti": {"anions_around": 5.469, "median_bond_angstrom": 1.956}}, "largest_force_left_ev_angstrom": 0.031, "structure_from_learned_potential": {"lattice_angstrom": [[11.062, 0.0, 0.0], [0.0, 11.062, 0.0], [0.0, 0.0, 11.062]], "sites_fractional": [["O", 0.453, 0.512, 0.6251], ["O", 0.513, 0.7584, 0.8725], ["O", 0.1704, 0.2695, 0.4413], ["N", 0.1851, 0.9036, 0.5301], ["Ti", 0.5997, 0.1301, 0.8337], ["Ti", 0.8213, 0.312, 0.9084], ["Mg", 0.8065, 0.0138, 0.1543], ["Ti", 0.8047, 0.4657, 0.129], ["N", 0.7832, 0.5929, 0.0301], ["Ti", 0.8528, 0.6515, 0.5581], ["N", 0.2338, 0.3533, 0.0587], ["Ti", 0.5931, 0.6656, 0.5583], ["Ti", 0.4521, 0.6301, 0.7661], ["N", 0.7224, 0.7694, 0.5083], ["O", 0.9276, 0.3957, 0.0233], ["Ti", 0.5565, 0.9566, 0.0756], ["Mg", 0.3762, 0.2202, 0.0506], ["O", 0.1959, 0.8921, 0.9463], ["O", 0.1081, 0.498, 0.8834], ["Mg", 0.7456, 0.9301, 0.6342], ["O", 0.5432, 0.1701, 0.3437], ["Mg", 0.9844, 0.5822, 0.9818], ["O", 0.5699, 0.9178, 0.2939], ["Ti", 0.4889, 0.8991, 0.783], ["O", 0.1545, 0.9137, 0.174], ["O", 0.4288, 0.8408, 0.1036], ["Ti", 0.1125, 0.2378, 0.0211], ["Ti", 0.5663, 0.3851, 0.9732], ["O", 0.5319, 0.6217, 0.1627], ["O", 0.4803, 0.3748, 0.1305], ["O", 0.4132, 0.0738, 0.1567], ["N", 0.488, 0.2566, 0.8972], ["O", 0.058, 0.9523, 0.7638], ["Ti", 0.0775, 0.4343, 0.444], ["O", 0.1083, 0.6929, 0.6884], ["N", 0.4769, 0.7804, 0.6263], ["N", 0.1196, 0.492, 0.2816], ["O", 0.3959, 0.2681, 0.5946], ["O", 0.8204, 0.8714, 0.2702], ["Ti", 0.1882, 0.9082, 0.3391], ["Ti", 0.9496, 0.7924, 0.7569], ["Ti", 0.7887, 0.4137, 0.4113], ["O", 0.4389, 0.0241, 0.5022], ["Ti", 0.9973, 0.2289, 0.7159], ["O", 0.925, 0.1104, 0.6231], ["O", 0.9415, 0.3293, 0.4128], ["O", 0.021, 0.7483, 0.9017], ["O", 0.8635, 0.5427, 0.2761], ["Ti", 0.2581, 0.4639, 0.1853], ["O", 0.2907, 0.5837, 0.0766], ["Ti", 0.2371, 0.2932, 0.602], ["Ti", 0.2038, 0.0345, 0.8236], ["Ti", 0.2683, 0.4935, 0.9194], ["O", 0.5156, 0.6185, 0.4047], ["N", 0.6758, 0.4067, 0.2784], ["O", 0.5986, 0.0101, 0.7049], ["O", 0.3246, 0.9362, 0.7491], ["Ti", 0.3571, 0.5449, 0.485], ["Mg", 0.5655, 0.1632, 0.5321], ["O", 0.0674, 0.1914, 0.173], ["Ti", 0.712, 0.8938, 0.3857], ["Ti", 0.5266, 0.4898, 0.2553], ["O", 0.7307, 0.0247, 0.4828], ["Mg", 0.1937, 0.777, 0.8178], ["O", 0.8683, 0.6461, 0.7292], ["N", 0.223, 0.4641, 0.5413], ["O", 0.6458, 0.1004, 0.1172], ["Ti", 0.3615, 0.8763, 0.5316], ["O", 0.7561, 0.1458, 0.8895], ["N", 0.6945, 0.4142, 0.8477], ["N", 0.3, 0.6383, 0.8335], ["Ti", 0.6608, 0.2242, 0.2277], ["Mg", 0.4738, 0.7616, 0.2668], ["O", 0.712, 0.3253, 0.064], ["O", 0.0214, 0.0513, 0.4107], ["Mg", 0.8951, 0.0285, 0.8793], ["O", 0.7253, 0.2855, 0.5048], ["N", 0.7475, 0.5172, 0.5418], ["O", 0.6914, 0.8719, 0.0659], ["O", 0.8232, 0.8909, 0.7891], ["Ti", 0.4336, 0.0368, 0.324], ["Mg", 0.433, 0.6857, 0.0201], ["Ti", 0.112, 0.163, 0.3302], ["Mg", 0.295, 0.9642, 0.0737], ["Mg", 0.8051, 0.7499, 0.1277], ["Mg", 0.8524, 0.1585, 0.4541], ["N", 0.228, 0.1253, 0.9637], ["N", 0.8599, 0.3245, 0.7339], ["N", 0.5098, 0.0077, 0.9161], ["Ti", 0.0543, 0.8482, 0.0512], ["Mg", 0.1339, 0.5154, 0.7072], ["O", 0.6294, 0.6242, 0.7154], ["N", 0.9961, 0.5911, 0.4789], ["Ti", 0.014, 0.628, 0.2804], ["N", 0.3488, 0.8669, 0.3557], ["N", 0.9975, 0.707, 0.1316], ["O", 0.9945, 0.1948, 0.8863], ["O", 0.065, 0.3591, 0.6424], ["N", 0.9557, 0.8326, 0.5758], ["Mg", 0.7303, 0.6029, 0.8535], ["Ti", 0.1128, 0.7322, 0.5262], ["O", 0.2519, 0.0787, 0.3269], ["O", 0.7997, 0.1619, 0.276], ["O", 0.0971, 0.7641, 0.3516], ["Ti", 0.7215, 0.3808, 0.6718], ["O", 0.1686, 0.1497, 0.6914], ["O", 0.2841, 0.6907, 0.5046], ["Ti", 0.4478, 0.3556, 0.7497], ["Ti", 0.0387, 0.977, 0.5812], ["O", 0.9345, 0.9603, 0.0388], ["O", 0.5957, 0.2549, 0.693], ["O", 0.3671, 0.4635, 0.3239], ["O", 0.2812, 0.3714, 0.7691], ["N", 0.4677, 0.4906, 0.8772]]}, "structure_after_r2scan": {"lattice_angstrom": [[11.374, 0.334, 0.086], [0.334, 10.756, 0.123], [0.086, 0.123, 10.935]], "sites_fractional": [["O", 0.4477, 0.496, 0.6305], ["O", 0.516, 0.7446, 0.8662], ["O", 0.1814, 0.2679, 0.4481], ["N", 0.1805, 0.9017, 0.5343], ["Ti", 0.6071, 0.1224, 0.8312], ["Ti", 0.8219, 0.3065, 0.908], ["Mg", 0.7941, 0.0134, 0.1458], ["Ti", 0.8116, 0.4606, 0.1272], ["N", 0.7928, 0.592, 0.0246], ["Ti", 0.8546, 0.6611, 0.5557], ["N", 0.2522, 0.355, 0.0743], ["Ti", 0.6004, 0.6628, 0.5502], ["Ti", 0.448, 0.6242, 0.763], ["N", 0.7158, 0.7794, 0.5145], ["O", 0.9364, 0.383, 0.0232], ["Ti", 0.553, 0.9548, 0.0799], ["Mg", 0.3721, 0.2086, 0.0369], ["O", 0.1926, 0.8945, 0.9464], ["O", 0.118, 0.4698, 0.9061], ["Mg", 0.7476, 0.9331, 0.6338], ["O", 0.5333, 0.1725, 0.3466], ["Mg", 0.9868, 0.5776, 0.9819], ["O", 0.562, 0.9164, 0.295], ["Ti", 0.4854, 0.8984, 0.778], ["O", 0.1482, 0.9161, 0.174], ["O", 0.431, 0.8376, 0.1003], ["Ti", 0.1127, 0.2809, 0.0167], ["Ti", 0.5693, 0.373, 0.9741], ["O", 0.5424, 0.6202, 0.1638], ["O", 0.5048, 0.3637, 0.1446], ["O", 0.4052, 0.0691, 0.1522], ["N", 0.4922, 0.2475, 0.8948], ["O", 0.0558, 0.9478, 0.7626], ["Ti", 0.0861, 0.435, 0.456], ["O", 0.0985, 0.6834, 0.6891], ["N", 0.4774, 0.7717, 0.6285], ["N", 0.1291, 0.4941, 0.2868], ["O", 0.3965, 0.2436, 0.6081], ["O", 0.8125, 0.8687, 0.2742], ["Ti", 0.1779, 0.9222, 0.3403], ["Ti", 0.947, 0.7887, 0.7584], ["Ti", 0.8049, 0.4198, 0.4063], ["O", 0.4274, 0.0182, 0.5023], ["Ti", 0.9865, 0.2435, 0.7074], ["O", 0.9223, 0.1186, 0.6183], ["O", 0.9643, 0.3168, 0.4005], ["O", 0.025, 0.7454, 0.9029], ["O", 0.8745, 0.5393, 0.2683], ["Ti", 0.2691, 0.4684, 0.1967], ["O", 0.2989, 0.5914, 0.0791], ["Ti", 0.2396, 0.2822, 0.6099], ["Ti", 0.1963, 0.0401, 0.828], ["Ti", 0.2828, 0.498, 0.9313], ["O", 0.518, 0.6204, 0.4076], ["N", 0.689, 0.4088, 0.2827], ["O", 0.5922, 0.0108, 0.6954], ["O", 0.3255, 0.9407, 0.7518], ["Ti", 0.3593, 0.5402, 0.49], ["Mg", 0.5542, 0.1424, 0.5394], ["O", 0.0719, 0.2169, 0.1684], ["Ti", 0.7006, 0.9034, 0.3841], ["Ti", 0.5384, 0.487, 0.2609], ["O", 0.7199, 0.0346, 0.4845], ["Mg", 0.184, 0.7818, 0.8108], ["O", 0.8578, 0.651, 0.729], ["N", 0.2279, 0.4669, 0.542], ["O", 0.6307, 0.1066, 0.1131], ["Ti", 0.3528, 0.8706, 0.5315], ["O", 0.7589, 0.1436, 0.8858], ["N", 0.6863, 0.4069, 0.852], ["N", 0.2918, 0.6313, 0.8174], ["Ti", 0.6461, 0.2253, 0.2301], ["Mg", 0.4734, 0.7627, 0.2691], ["O", 0.7218, 0.3274, 0.064], ["O", 0.0243, 0.0533, 0.4025], ["Mg", 0.9039, 0.0309, 0.8717], ["O", 0.751, 0.2991, 0.5097], ["N", 0.7515, 0.5331, 0.527], ["O", 0.6915, 0.8712, 0.0708], ["O", 0.8238, 0.898, 0.7902], ["Ti", 0.4113, 0.0436, 0.3263], ["Mg", 0.4471, 0.6782, 0.0222], ["Ti", 0.093, 0.1893, 0.3325], ["Mg", 0.2896, 0.9572, 0.0788], ["Mg", 0.8082, 0.7451, 0.1317], ["Mg", 0.8479, 0.1514, 0.4464], ["N", 0.2172, 0.1436, 0.9538], ["N", 0.858, 0.3523, 0.733], ["N", 0.5194, 0.9992, 0.9123], ["Ti", 0.0525, 0.8506, 0.0532], ["Mg", 0.1501, 0.5077, 0.7253], ["O", 0.6273, 0.5826, 0.7068], ["N", 0.9944, 0.5938, 0.4751], ["Ti", 0.0175, 0.631, 0.2832], ["N", 0.3406, 0.8735, 0.3518], ["N", 0.9975, 0.7077, 0.131], ["O", 0.9873, 0.1965, 0.8733], ["O", 0.0689, 0.3718, 0.6413], ["N", 0.9515, 0.8368, 0.5749], ["Mg", 0.7223, 0.6049, 0.853], ["Ti", 0.1157, 0.7278, 0.5247], ["O", 0.2405, 0.0891, 0.3209], ["O", 0.7869, 0.1523, 0.2726], ["O", 0.0977, 0.767, 0.3531], ["Ti", 0.7128, 0.3991, 0.6676], ["O", 0.1604, 0.1482, 0.6847], ["O", 0.2868, 0.6946, 0.5082], ["Ti", 0.4475, 0.3433, 0.7443], ["Ti", 0.0341, 0.9789, 0.5841], ["O", 0.9306, 0.9643, 0.0385], ["O", 0.6004, 0.2606, 0.6826], ["O", 0.3785, 0.4639, 0.3292], ["O", 0.2849, 0.3656, 0.7698], ["N", 0.4606, 0.489, 0.8917]]}, "run_times": ["r²SCAN and HSE06 on the channel's crystal in our DFT code (4 atoms): 11 s on 16 vCPUs (Intel Xeon).", "melt, quench and vibrations of the glass with PET-MAD, 6 runs (114 atoms): 1,629 to 2,226 s each on 4 vCPUs (AMD EPYC).", "r²SCAN relaxation of the glass in our DFT code, 6 runs (114 atoms): 280 to 629 s each on 16 vCPUs (Intel Xeon).", "levels of the glass in our DFT code, once with HSE06 and twice with dielectric-dependent PBE0, 6 runs (114 atoms): 510 to 797 s each on 16 vCPUs (Intel Xeon).", "melt and quench of the insulator on the channel with PET-MAD, 10 runs (297 atoms): 1,094 to 1,986 s each on 16 vCPUs (AMD EPYC).", "r²SCAN relaxation of the stack in our DFT code, 10 runs (387 atoms): 477 to 1,007 s each on 16 vCPUs (Intel Xeon)."]}